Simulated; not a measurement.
{"formula": "VFeCoBe", "space_group": "F-43m", "property": "refractive index and optical absorption", "method": {"name": "r²SCAN by independent particles, moved to HSE06's gap, without excitons, local fields, phonons or spin–orbit coupling", "program": "dft"}, "notes": ["The onsets share the error of HSE06's gap. In our tests on eight compounds of Cr, Fe, Co or Ni without moments, HSE06's gap was always wider than the measured one, by 0.5 to 2.3 eV, about as much as it lay above plain r²SCAN's.", "The remaining notes are on the crystal's structure and ground state.", "r²SCAN puts the magnetic metals Cr, Fe and Co too low in energy beside many of their compounds, so one that has been made can seem unstable, most of all where that element is among its competing phases.", "In an intermetallic compound, boride, carbide or silicide of a transition metal, the gap in r²SCAN can be too wide as well as too narrow."], "caution": "Some of these results are doubtful; see the notes after them.", "structure": {"cell": {"a": 5.436}, "sites": [["V", "4a", 0, 0, 0], ["Fe", "4c", 0.25, 0.25, 0.25], ["Co", "4d", 0.75, 0.75, 0.75], ["Be", "4b", 0.5, 0.5, 0.5]], "relaxed_in": "r²SCAN", "starting_structure": "a calculated one from the Alexandria database"}, "values": {"refractive_index_at_long_wavelengths": 5.57, "electronic_permittivity": 31.0, "refractive_index_at_589_nm": 6.54, "abbe_number": null, "onset_of_direct_absorption_at_1_per_μm_eV": 1.21, "onset_above_band_gap_eV": 0.0, "onset_of_direct_absorption_at_10_per_μm_eV": 1.3, "direct_absorption_at_589_nm_per_μm": 47, "efficiency_of_an_ideal_solar_cell_0.5_μm_thick_by_direct_absorption_percent": 33.2}, "ground_state": {"method": "r²SCAN", "program": "dft", "energy_above_hull_meV_per_atom": 41, "magnetic_order": "none"}, "notes_on_the_results": {"notes": ["The shift to HSE06's gap, of 0.97 eV, is probably set by d or f levels. It would then be false for the other transitions, and this spectrum far from the real one.", "Every transition is moved up by 0.97 eV, which makes the least direct gap 1.21 eV, as in HSE06. That is also its band gap.", "The transition across r²SCAN's least direct gap, at Γ, is weak: its Kane energy 2|p|²/m is 0.70 eV, as a mean over polarisations. Several states lie at each end, and the Kane energy is summed over those at one end. The first transition at that point whose mean Kane energy is 1 eV or more lies 2.17 eV higher. But absorption is strong just above that gap, so the transition across the least direct gap doesn't describe the edge.", "Up to 8 eV, the mean ε₂, smoothed by 0.1 eV, has peaks of 70 at 3.3 eV and 6.5 at 7.4 eV.", "Light of 589 nm lies above the direct gap, so the index there is the real part of a complex one, which we haven't tested and which can change fast with the wavelength. The index doesn't rise from 656 nm to 486, where it is 6.88 and 6.48, so it has no Abbe number.", "Sunlight (AM1.5G) offers 39.4 mA/cm² above the band gap of 1.21 eV, of which a film 500 nm thick on a mirror, with no reflection at its front, absorbs 39.4. With only the radiative loss of a perfect absorber with that gap, a film's efficiency would be 33.2%. That is as uncertain as the absorption near the edge.", "The shift exceeds the gap that it corrects, so the strength of the absorption near the edge is uncertain.", "Spin–orbit coupling, which is left out, narrows the band gap by 0.05 eV, but hardly changes the least direct one."], "on_the_method": {"known_error": "In our test on pyrite, in which so large a shift was set by d levels, this method put the edge of absorption over 1 eV too high."}}, "run_times": {"this_property": ["HSE06 single point with band energies (4 atoms, 7×7×7 k-mesh, bands at 3 k-points): 12 s on 16 vCPUs (Intel Xeon).", "r²SCAN single point with independent-particle optics (4 atoms, 9×9×9 k-mesh, 50 bands, k·p interpolation between the k-points): 33 s on 4 vCPUs (Intel Xeon).", "r²SCAN single point with independent-particle optics (4 atoms, 9×9×9 k-mesh, 1 k-point for the optics, 21 empty bands): 8 s on 4 vCPUs (Intel Xeon).", "Together these used 5.9 vCPU-minutes."]}}